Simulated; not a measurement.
{"formula": "ScAuAl2", "space_group": "P4/mmm", "property": "relaxed structure and formation energy", "method": {"name": "r²SCAN", "program": "our DFT code", "known_error": "On alloys and other crystals with few anions or none in our tests, it missed measured formation enthalpies by 0.05 eV per atom and volumes by 1.5% on average. Its competing phases and elements may have used any of our builds. Put on one zero, their energies agreed within 0.13 meV per atom in nine of ten, but about one magnetic run in fifty ended in another state."}, "notes": ["A learned potential took the relaxation's first steps, and DFT finished it. No distortion of lower symmetry was looked for, except any that an order of spins or orbitals brings, so the crystal may be unstable against one.", "The values with spin–orbit coupling rest on a further run, with no atom moved. All the others leave it out. In our tests on six compounds, our DFT code and VASP differed by 0.01 eV per atom on average in the coupling's effect on the formation energy.", "The hull is built from a list of measured and predicted phases of these elements, in the same method. Most of those were relaxed by a learned potential and then loosely by DFT, which in a few left the potential's cell as it was.", "In our tests the cohesive energies of 22 transition metals missed by 0.4 eV per atom on average, and a compound carries its elements' errors in proportion.", "The states at the Fermi level are averaged over about 0.1 eV.", "The formation energy is relative to hcp Sc (ferromagnetic in r²SCAN, unlike the real metal; the moments lower that metal by about 40 meV per Sc atom), fcc Au and fcc Al."], "values": {"formation_energy_eV_per_atom": -0.593, "energy_above_hull_meV_per_atom": 81, "cohesive_energy_eV_per_atom": 4.25, "band_gap_eV": 0.0, "states_at_fermi_level_per_eV_per_atom": 0.34, "unenhanced_sommerfeld_coefficient_mJ_per_K2_per_mol_of_atoms": 0.79, "density_g_per_cm3": 7.14, "volume_Å3_per_atom": 17.21, "magnetic_order": "none", "formation_energy_with_spin_orbit_eV_per_atom": -0.611, "band_gap_with_spin_orbit_eV": 0.0, "states_at_fermi_level_with_spin_orbit_per_eV_per_atom": 0.34, "dimensions_of_bonding": 3, "is_polar": false, "nearest_neighbours_Å": {"Au–Al": 2.89, "Sc–Al": 2.89}, "neighbours": {"Sc": "8 Al at 2.89 Å and 4 Au at 2.91 Å [cuboctahedron]", "Au": "8 Al at 2.89 Å and 4 Sc at 2.91 Å [cuboctahedron]", "Al": "4 Sc at 2.89 Å, 4 Au at 2.89 Å and 4 Al at 2.91 Å [cuboctahedron]"}, "lowest_mixture_of_other_formulas": [{"formula": "ScAuAl", "space_group": "P-62c", "share_of_atoms": 0.562, "formation_energy_eV_per_atom": -0.824, "structure_is_from": "the Materials Project"}, {"formula": "ScAl3", "space_group": "Pm-3m", "share_of_atoms": 0.25, "formation_energy_eV_per_atom": -0.481, "structure_is_from": "the Materials Project"}, {"formula": "AuAl2", "space_group": "Fm-3m", "share_of_atoms": 0.188, "formation_energy_eV_per_atom": -0.483, "structure_is_from": "the Materials Project"}], "energy_above_that_mixture_meV_per_atom": 81}, "structure": {"cell": {"a": 4.108, "c": 4.079}, "sites": [["Sc", "1a", 0, 0, 0], ["Au", "1c", 0.5, 0.5, 0], ["Al", "2e", 0, 0.5, 0.5]], "relaxed_in": "r²SCAN", "before_relaxation": {"source": "a calculated one from the Alexandria database", "space_group": "P4/mmm", "cell": {"a": 4.136, "c": 4.095}, "sites": [["Sc", "1a", 0, 0, 0], ["Au", "1c", 0.5, 0.5, 0], ["Al", "2e", 0, 0.5, 0.5]]}}, "notes_on_the_results": {"notes": ["Another structure of this formula, one from Alexandria in space group Cmcm, lies 76 meV per atom below the crystal. That structure has a formation energy of −0.669 eV per atom and 17.8 Å³ per atom, and is listed with 8 atoms in its primitive cell. On its own mesh of k-points, that structure's gap is zero in r²SCAN.", "No lower state came from starting with parallel or opposed spins."]}, "run_times": {"relaxation_and_ground_state": ["The learned potential PET-MAD, first guess at the structure, which DFT may not use (4 atoms): 14 s on 4 vCPUs (AMD EPYC).", "Our DFT code, r²SCAN single point, 9 runs: from 6 s (4 atoms, 432 k-points, light settings) to 18 s (8 atoms, 216 k-points, spin-polarised, light settings) on 4 vCPUs (Intel Xeon), summing to 96 s.", "Our DFT code, r²SCAN relaxation (4 atoms, 588 k-points, 5 steps): 11 s on 4 vCPUs (Intel Xeon).", "Our DFT code, r²SCAN relaxation (4 atoms, 3,042 k-points, 5 steps): 20 s on 16 vCPUs (Intel Xeon).", "Our DFT code, r²SCAN single point with band energies (4 atoms, 640 k-points, bands at 283 k-points): 11 s on 4 vCPUs (Intel Xeon).", "Our DFT code, r²SCAN single point with density of states (4 atoms, 2,000 k-points): 16 s on 4 vCPUs (Intel Xeon).", "Our DFT code, r²SCAN+SOC single point with density of states (4 atoms, 2,000 k-points): 15 s on 16 vCPUs (Intel Xeon).", "Together these used 19 vCPU-minutes."]}}